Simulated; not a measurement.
{"formula": "CuZn", "space_group": "Pm-3m", "property": "relaxed structure and ground state", "method": {"name": "rVV10", "program": "VASP 6.6.1", "in_general": "The crystal is relaxed with density functional theory in VASP, a plane-wave PAW code, using rVV10, a nonlocal van der Waals functional, with spin. DFT starts from a learned potential's guess (PET-MAD or PET-OMat) where that lies near the starting structure, and from the starting structure too where the guess goes far. A few collinear magnetic orders are tried wherever a moment survives, and the relaxation keeps the starting symmetry unless such an order lowers it. All this is at 0 K, for perfectly ordered crystals, without zero-point energy, spin–orbit coupling or a Hubbard U. VASP gives the energies, forces and stresses, and our own optimiser moves the atoms and the cell, with the stress corrected for the finite cutoff."}, "values": {"volume_Å3_per_atom": 13.21, "density_g_per_cm3": 8.11, "formation_energy_eV_per_atom": -0.081, "band_gap_eV": 0.0, "magnetic_order": "none"}, "structure": {"cell": {"a": 2.978}, "sites": [["Cu", "1a", 0, 0, 0], ["Zn", "1b", 0.5, 0.5, 0.5]], "relaxed_in": "rVV10", "starting_structure": "a measured one from the Crystallography Open Database", "before_relaxation": {"space_group": "Pm-3m", "cell": {"a": 2.945}, "sites": [["Cu", "1a", 0, 0, 0], ["Zn", "1b", 0.5, 0.5, 0.5]]}}, "measured": ["Measured at an unlisted temperature: a = 2.945 Å (Wyckoff, Crystal Structures, volume 1, 1963; COD 9008814). The relaxed volume is 3.4% larger."], "notes_on_the_results": {"notes": ["Relaxed CuZn: space group Pm-3m, 2 atoms in the primitive cell, 13.21 Å³ per atom, 8.11 g/cm³", "Neighbours: Cu has 8 Zn at 2.58 Å and 6 Cu at 2.98 Å. Zn has 8 Cu at 2.58 Å and 6 Zn at 2.98 Å.", "Formation energy: −0.081 eV per atom, from fcc Cu (space group Fm-3m) and hcp Zn (space group P6_3/mmc).", "Magnetism: no moments. No lower state came from starting with parallel spins.", "Band gap (rVV10): none, so it is a metal. The density of states at the Fermi level, averaged over about 0.1 eV, is 0.26 per eV per atom."]}, "run_times": {"this_calculation": ["VASP, rVV10 single point, 3 runs (2 atoms, light settings): from 9 s (1,458 k-points) to 13 s (1,458 k-points, spin-polarised) on 16 vCPUs, summing to 34 s.", "The learned potential PET-OMat, finite-difference Hessian to precondition DFT's relaxation, 2 runs (2 atoms): 9 s each on 4 vCPUs (Intel Xeon).", "VASP, rVV10 relaxation, 2 runs (2 atoms): 23 s (2,048 k-points, 2 steps) and 33 s (4,394 k-points, 3 steps) on 16 vCPUs.", "VASP, rVV10 single point with band energies (2 atoms, 13×13×13 k-mesh, bands at 146 k-points): 19 s on 16 vCPUs (AMD EPYC).", "Together these used 30 vCPU-minutes."]}}